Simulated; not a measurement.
{"formula": "La2Pd4InSi3", "space_group": "P-4m2", "property": "Bader charges", "method": {"name": "r²SCAN, with Bader's analysis of the density", "program": "our DFT code", "known_error": "In our tests on over 100 crystals, our DFT code's and VASP's mean charges of an element differed by 0.01 e in the median, and by about 0.3 e at most, in perchlorates, where our DFT code's match a calculation with all the electrons."}, "notes": ["Sites are numbered by element in the order of the structure's list, and are given only where an element's atoms differ by 0.05 e or more.", "A Bader charge is not an oxidation state: in a salt it's usually smaller, and in an alloy it also counts how the atoms share the space.", "Our own script averages the atoms' charges, and gives any maximum of the density on a bond between two like atoms of a non-metal or metalloid to those atoms.", "Electrons between the atoms, as in an electride, count as an atom's unless the density has a maximum there."], "structure": {"cell": {"a": 4.325, "c": 10.356}, "sites": [["La", "2g", 0, 0.5, 0.2428], ["Pd", "1a", 0, 0, 0], ["Pd", "1b", 0.5, 0.5, 0], ["Pd", "2g", 0, 0.5, 0.6456], ["In", "1c", 0.5, 0.5, 0.5], ["Si", "1d", 0, 0, 0.5], ["Si", "2g", 0, 0.5, 0.8794]], "relaxed_in": "r²SCAN", "starting_structure": "a calculated one from the Alexandria database"}, "values": {"mean_charges_e": {"La": 1.61, "Pd": -0.93, "In": 0.34, "Si": 0.05}, "charges_of_unlike_sites_e": {"Pd1": -0.8, "Pd2": -0.8, "Pd3": -1.06, "Si1": -0.2, "Si2": 0.18}, "mean_basin_volumes_Å3": {"La": 21.2, "Pd": 20.7, "In": 18.5, "Si": 16.7}}, "ground_state": {"method": "r²SCAN", "program": "our DFT code", "energy_above_hull_meV_per_atom": 38, "magnetic_order": "none"}, "run_times": {"this_property": ["Our DFT code, r²SCAN single point with Bader charges (10 atoms, 432 k-points): 40 s on 4 vCPUs (AMD EPYC)."]}}